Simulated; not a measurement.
{"formula": "MnSe2", "space_group": "Pa-3", "property": "magnetic ground state among collinear orders", "method": {"name": "r²SCAN", "program": "dft", "known_error": "On insulators without a U in our tests, it told rightly whether a magnet has a net moment or is an antiferromagnet in 124 of 135, missed measured ordered moments by 0.4 μB on average, and gave an order to 9 of 22 that really have none. Its competing phases and elements may have used one too. Put on one zero, their energies agreed within 0.13 meV per atom in nine of ten, but about one magnetic run in fifty ended in another state."}, "notes": ["The moments are spins alone, and a site's is that within a sphere whose radius is about 0.4 of its atom's shortest bond.", "A real form can lie above another if it is made at high pressure or temperature. DFT can also misrank two forms, as r²SCAN puts rutile above anatase, and hcp Co above bcc."], "caution": "Some of these results are doubtful; see the notes after them.", "structure": {"cell": {"a": 6.407}, "sites": [["Mn", "4a", 0, 0, 0], ["Se", "8c", 0.3924, 0.3924, 0.3924]], "relaxed_in": "r²SCAN", "starting_structure": "a measured one from the Crystallography Open Database"}, "values": {"magnetic_order": "antiferromagnetic", "kind_of_order_is_decided_in_this_method": true, "net_moment_μB_per_formula_unit": 0.0, "site_moments_μB": {"Mn": [4.34, -4.34]}, "list_of_orders": [{"order": "the ground state's order (spins opposed in 2/3 of the Mn–Mn pairs at 4.57 Å and 1/3 at 6.46 Å)", "energy_meV_per_magnetic_atom": -96}, {"order": "spins opposed in 2/3 of the Mn–Mn pairs at 4.57 Å and none at 6.46 Å", "energy_meV_per_magnetic_atom": -93}, {"order": "spins opposed in half of the Mn–Mn pairs at 4.57 Å and all at 6.46 Å", "energy_meV_per_magnetic_atom": -80}, {"order": "spins opposed in half of the Mn–Mn pairs at 4.57 Å and 2/3 at 6.46 Å", "energy_meV_per_magnetic_atom": -78}, {"order": "parallel spins", "energy_meV_per_magnetic_atom": 0}]}, "measured": ["The measured magnetic order is antiferromagnetic, down to 4.2 K, by magnetic susceptibility (Itoh and Miyahara, Journal of the Physical Society of Japan, 1977).", "A real order can be non-collinear, or repeat over a longer distance than any of the few arrangements that are calculated.", "Measured on MnSe2 (P-3m1): saturation moment per atom 1.3 μB (monolayer, film, approximate, MBE-grown on GaSe-seeded GaAs)."], "ground_state": {"method": "r²SCAN", "program": "dft", "energy_above_hull_meV_per_atom": 47}, "notes_on_the_results": {"notes": ["By their coarse meshes of k-points, the list's energies can be several meV off.", "The crystal lies 47 meV per atom above another structure of this formula, one from our own calculations in space group P-3m1.", "Spins are opposed in 2/3 of the Mn–Mn pairs at 4.53 Å and in 1/3 at 6.41 Å.", "This is the lowest state found from seven collinear starts. The list's distances and energies, per Mn, are from rougher runs with fewer k-points, on the structure relaxed from parallel spins. With the two compared states relaxed and with the full k-points, this state lies 103 meV per Mn below parallel spins. In rougher runs, whose k-points may differ, another magnetic order has nearly the lowest one's energy, and a gap in r²SCAN that is about 0.4 eV narrower. The list leaves out further states, from −70 up.", "In its magnetic order, a distortion shifts atoms by up to 0.01 Å, which is averaged out in the structure that is given. Before that averaging, Mn has 6 Se (2 at 2.68, 2 at 2.70 and 2 at 2.71 Å).", "Without a U, the gap in r²SCAN of a compound with moments on an open d shell can be several times too narrow."]}}